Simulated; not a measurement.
{"formula": "Cs2Rb2CdP2", "space_group": "R-3m", "property": "effective masses", "method": {"name": "r²SCAN+rVV10 without spin–orbit coupling or phonons, as the bare bands' conductivity masses, averaged over each edge's carriers at 300 K", "program": "The DFT code and BoltzTraP2 26.3.1", "known_error": "In our tests against HSE06 with spin–orbit coupling, r²SCAN's mean masses were 8% off for the electrons of 12 semiconductors and 13% off for the holes of nine, which were mostly too light."}, "notes": ["A carrier's mass is the harmonic mean over directions.", "The distance to the next band is the least at one k-point, among the states within 0.1 eV of the edge.", "Coordinates of k are in the reciprocal axes of the conventional cell."], "caution": "The crystal's structure or ground state is in some doubt; see the notes after the results.", "values": {"electron_mass_mₑ": 0.31, "electron_masses_by_direction_mₑ": {"in the ab plane": 0.31, "along c": 0.32}, "electron_density_of_states_mass_mₑ": 0.31, "effective_density_of_conduction_states_at_300_K_per_cm3": 4.3e+18, "conduction_bottom_at": "Γ", "distance_to_the_next_conduction_band_eV": 1.42, "hole_mass_mₑ": 1.6, "hole_masses_by_direction_mₑ": {"in the ab plane": 1.9, "along c": 1.2}, "hole_density_of_states_mass_mₑ": 3.2, "effective_density_of_valence_states_at_300_K_per_cm3": 1.4e+20, "valence_top_at": "zone-boundary point k = (0.5, 0, 0.5)", "distance_to_the_next_valence_band_eV": 0.3}, "structure": {"cell": {"a": 5.963, "c": 28.667}, "sites": [["Cs", "6c", 0, 0, 0.2069], ["Rb", "6c", 0, 0, 0.3855], ["Cd", "3a", 0, 0, 0], ["P", "6c", 0, 0, 0.0834]], "relaxed_in": "r²SCAN+rVV10", "starting_structure": "a calculated one from the Open Quantum Materials Database"}, "ground_state": {"method": "r²SCAN+rVV10", "program": "dft", "energy_above_hull_meV_per_atom": 0, "magnetic_order": "none"}, "notes_on_the_results": {"notes": ["The remaining notes are on the crystal's structure and ground state.", "At its size, the gap in r²SCAN+rVV10 is typically 20 to 40% too narrow, by our tests, and can be under half the real one."]}, "run_times": {"this_property": ["r²SCAN+rVV10 single point with band energies, 2 runs (7 atoms, 108 k-points): 6 s (bands at 28 k-points) and 12 s (bands at 22 k-points) on 4 vCPUs (AMD EPYC).", "r²SCAN+rVV10 single point with band energies, 4 runs (7 atoms, 108 k-points): from 4 s (bands at 116 k-points) to 17 s (bands at 320 k-points) on 16 vCPUs, summing to 49 s.", "BoltzTraP2, band interpolation and Boltzmann transport (7 atoms, 3 bands, 303 irreducible k-points): 8 s on 4 vCPUs (AMD EPYC).", "Together these used 15 vCPU-minutes."]}}